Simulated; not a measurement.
{"formula": "Nd2Zr2O7", "space_group": "Fd-3m", "property": "the optical frequencies, with the atoms that move in each", "method": {"name": "lattice dynamics at Γ, starting from the crystal as relaxed in BEEF-vdW", "program": "VASP 6.6.1", "run_in": "BEEF-vdW", "as_run": ["VASP calculated the vibrations at Γ from displacements in BEEF-vdW, for the relaxed crystal."], "in_general": "The harmonic frequencies at the zone centre of the primitive cell are calculated in the ground state's own method and magnetic order, for a metal or an insulator. They leave out the longitudinal shift, anharmonicity and the rest of the zone, so they can't show that a crystal is stable. Against 15 or more crystals' measurements, r²SCAN's and HSE06's highest frequency was typically 2 or 3% off, more if soft. Our DFT code gives the force constants, or VASP the forces on displaced atoms, from which our own scripts take them. The scripts impose the crystal's symmetry and the acoustic sum rule, and find the modes.", "caveats": ["Our PAW files hold the 4f electrons of Nd in the core, as those of a trivalent ion, so its 4f moments and levels are left out unless a method treats that shell by name."]}, "notes": ["VASP calculated the vibrations at Γ from displacements in BEEF-vdW, for the relaxed crystal."], "structure": {"origin_choice": 2, "cell": {"a": 10.796}, "sites": [["Nd", "16c", 0, 0, 0], ["Zr", "16d", 0.5, 0.5, 0.5], ["O", "8a", 0.125, 0.125, 0.125], ["O", "48f", 0.4163, 0.125, 0.125]], "relaxed_in": "BEEF-vdW", "starting_structure": "a measured one from the Crystallography Open Database"}, "values": {"lowest_optical_vibration_at_Γ_in_cm⁻¹": 33, "highest_vibration_at_Γ_without_the_longitudinal_shift_in_cm⁻¹": 724}, "notes_on_the_results": {"notes": ["Optical vibrations at Γ in cm⁻¹, each with the element that has the largest share of its kinetic energy: 33 (×3, 99% Nd), 74 (×2, 93% Nd), 83 (×3, 47% Nd), 115 (×3, 74% Nd), 119 (×3, 96% Zr), 125 (×2, 65% O), 179 (×3, 45% O), 202 (×3, 90% O), 224 (72% Nd), 235 (×3, 100% O), 272 (×3, 97% O), 281 (85% Zr), 288 (×3, 100% O), 303 (×3, 53% Zr), 306 (×2, 100% O), 346 (82% O), 359 (×3, 91% O), 369 (×2, 60% Zr), 391 (×3, 100% O), 471 (100% O), 473 (×3, 89% O), 507 (×3, 100% O), 530 (×3, 100% O), 537 (×3, 99% O), 724 (×3, 100% O). In a polar crystal these are the transverse frequencies.", "Each element's frequency in cm⁻¹, if one of its atoms moved in every primitive cell, all in step, with the other atoms held, as a root mean square over sites and directions: Nd 130, Zr 223 and O 408. The root mean square of all the frequencies at Γ, with the three acoustic ones as zero, is 343 cm⁻¹."]}, "run_times": {"this_calculation": ["VASP, BEEF-vdW forces in one displaced cell for Γ phonons, 10 runs (22 atoms, 3×3×3 k-mesh): 2.3 to 5.8 min each on 16 vCPUs, summing to 31 min."]}}